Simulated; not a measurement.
{"fragment": "CH2CHC", "formula": "C3H3", "face": "ScSi(010)", "about": "Part of a network of reactions for the thermal atomic layer deposition of ScSi on itself. The slab was cut from the crystal at rev-vdW-DF2's lattice (a = 3.975, b = 9.870, c = 3.658 Å), and is 7.6 Å thick, with its lowest 50% of atoms held and Sc and Si outermost. In rev-vdW-DF2 it had the lowest surface energy of 26 endings of 9 low-index faces that aren't polar, each in its smallest cell, at chemical potentials midway between those of the film's equilibria with its two neighbouring solids. In rev-vdW-DF2's tests of this slab with Cl, CO and an adatom, a finer k-mesh than the energies' moved an energy of adsorption by up to 0.01 eV (0.6%), a wider cell (where the site was the same) by 0.007 eV (0.3%), and more held layers by 0.02 eV (1.1%), where the percentages are of those energies' mean size. Its low work function can bring the program's warning of density in the vacuum, but 7.5 Å more vacuum moved the energies of HN(CH₃)₂, CH₃ and Br by at most 0.001 eV (0.1% of their binding).", "method": "Plane-wave PAW DFT. rev-vdW-DF2 made the structures and vibrations, from starts that learned potentials proposed, and r²SCAN+rVV10, optB88-vdW and RPBE are single points on those structures. optB88-vdW is close kin to rev-vdW-DF2, so their agreement shows little, and RPBE has no dispersion, so it binds large fragments too weakly. A star marks what is adsorbed. Each fragment is alone in its cell on a clean face, where a film that grows is crowded and rough. Energies are electronic, with no zero-point energy unless they say so. The slab is Sc32Si32, with its lowest 32 atoms held, in a cell of 1.16 nm² by 25 Å, with a dipole correction. Its k-mesh is 2×2 shifted for structures and 3×3 for energies, which are extrapolated from a Gaussian smearing of 0.2 eV. Each energy had a search for lower electronic states. rev-vdW-DF2's also tested for a magnet, and the other methods have spin only where it found one. Free molecules and solids were relaxed in rev-vdW-DF2 too, in cells and meshes of their own, and each method has one cutoff for them and the slab. Atoms count as bonded within 1.22 times the sum of their covalent radii plus 0.1 Å, and hollows of different stacking aren't told apart. Wavenumbers are with the slab held still, so by the reduced mass the stretch of a bond to one of its atoms is too low, by up to about half where that atom is much the lighter.", "search": "The learned potential PET-MAD relaxed 112 starts, which were made by docking it at random sites. It then tried 64 changes to the lowest. Another learned potential relaxed 144 more starts. DFT relaxed 5 of the proposed structures.", "known_errors": ["Against 9 binding energies of H, O and small molecules on Ru, Rh and Ir, derived from measurements, the mean absolute error was 0.33 eV (29% of the mean size) in rev-vdW-DF2, 0.49 (43%) in r²SCAN+rVV10, 0.33 (29%) in optB88-vdW and 0.29 (25%) in RPBE. In rev-vdW-DF2, all of them were too strong. RPBE's error is mostly that of NH₃ and two alkanes, which it binds too weakly or not at all. In rev-vdW-DF2, 7 differences between them of over 0.2 eV (0.61 on average) were 25% off, and 100% had the right sign. So rev-vdW-DF2 missed our pass mark (0.2 eV and 25%, with differences under 50% off and 85% right in sign). Trends between faces are barely tested. No measured case had a halogen, a precursor or a large ligand, or was on Mo or a compound.", "A random 75 early fragments were searched again, about three times as hard and from another seed. In rev-vdW-DF2 that found a state over 0.1 eV lower (3% of a mean formation energy) in 6 of them, by at most 0.8 eV. The larger ones among them had had about 50 to 65 starts on PET-MAD, where later ones have 112."], "first_starts_that_became_something_else_on_PET-MAD": {"cyclo[CCH2CH]*": 1}, "formation_energy_eV": {"reaction": "3 CH4(g) → CH2CHC* + 4.5 H2(g)", "rev-vdW-DF2": 3.25, "r²SCAN+rVV10": 3.64, "optB88-vdW": 3.15, "RPBE": 4.17, "range": "1.02 eV, 29% of their mean size (0.49 eV without RPBE)", "signs": "agree"}, "in_rev-vdW-DF2": {"bonded": "C to 3 Sc and 1 Si; C to 2 Sc; H to 1 Sc; C to 1 Sc", "bonds_to_the_slab_Å": {"C1–Si(s)": [1.85], "C1–Sc(s)": [2.49, 2.5, 2.77], "C2–Sc(s)": [2.55, 2.73], "H3–Sc(s)": [2.28], "C4–Sc(s)": [2.52]}, "own_bonds_Å": {"C1–C2": 1.43, "C2–H3": 1.14, "C2–C4": 1.4, "C4–H5": 1.09, "C4–H6": 1.09}, "bader_charge_e": -1.97, "bader_charges_e": {"C1": -1.48, "C2": -0.16, "H3": -0.1, "C4": -0.25, "H5": 0.01, "H6": 0.01}, "work_function_eV": {"clean": 2.93, "with_it": 3.18}, "d_band_centre_of_the_bonded_atoms_when_clean_eV": 1.38, "largest_move_of_a_slab_atom_Å": 0.47, "wavenumbers_cm-1": "111 139 167 213 342 423 565 622 706 829 976 1102 1251 1375 1450 2556 3024 3116", "poses_and_their_eV_above_it_on_the_structures_mesh": [["C to 3 Sc and 1 Si; C to 2 Sc; H to 1 Sc; C to 1 Sc", 0.0], ["C to 2 Sc and 1 Si; C to 1 Sc", 0.04], ["C to 2 Sc and 1 Si; C to 1 Sc; C to 2 Sc; H to 1 Sc", 0.05], ["C to 2 Sc and 2 Si; C to 1 Sc (×2)", 0.1]], "structure_Å": "C1 0.00 0.00 0.95; C2 0.85 -0.70 1.87; H3 0.66 -1.79 2.13; C4 1.94 -0.19 2.57; H5 2.50 -0.81 3.27; H6 2.05 0.90 2.68; Si(s) 0.15 -0.17 -0.89; Sc(s) 2.65 -0.15 0.15; Sc(s) -2.34 -0.17 0.09; Sc(s) -0.06 2.33 0.08; Sc(s) 0.34 -2.67 0.06"}, "run_times": ["a search for a fragment's poses with the learned potential PET-MAD (70 atoms): 516 s on 16 vCPUs (AMD EPYC).", "relaxations with a learned potential, and not DFT (70 atoms): 18 s on one shared H100.", "rev-vdW-DF2 relaxation of a slab, 6 runs (64 to 70 atoms): 66 to 262 s each on 16 vCPUs (AMD EPYC, Intel Xeon).", "rev-vdW-DF2 single point on a slab, with a search for lower electronic states, 4 runs (64 to 70 atoms): 26 to 296 s each on 16 vCPUs (AMD EPYC, Intel Xeon).", "r²SCAN+rVV10 single point on a slab, with a search for lower electronic states, 2 runs (64 to 70 atoms): 99 to 395 s each on 16 vCPUs (AMD EPYC, Intel Xeon).", "optB88-vdW single point on a slab, with a search for lower electronic states, 2 runs (64 to 70 atoms): 34 to 47 s each on 16 vCPUs (AMD EPYC).", "RPBE single point on a slab, with a search for lower electronic states, 2 runs (64 to 70 atoms): 42 to 48 s each on 16 vCPUs (AMD EPYC, Intel Xeon).", "rev-vdW-DF2 force constants of an adsorbate by finite differences in the DFT code (70 atoms): 858 s on 16 vCPUs (Intel Xeon)."]}